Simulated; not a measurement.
{"formula": "TlBaMoF6", "space_group": "P-31c", "property": "orbital make-up of the electronic states", "method": {"name": "r²SCAN+U (U = 2.7 eV on Mo), with Löwdin's projections of the states", "program": "our DFT code", "known_error": "In our tests on eleven compounds of Cr to Ni, VASP's U, which acts on other orbitals than our DFT code's, gave the d states 1 to 9 points more of the valence edge, in one made the lowest empty state another band's, and moved the d states' centre up by up to 0.4 eV and the anion's p down by up to 0.6 in the five where those were compared, while another choice of orbitals often changes a share by 10 to 60% of itself."}, "notes": ["Our DFT code projects the states on free atoms' orbitals, made orthogonal by Löwdin's method, and our own script averages over energy, so counts and shares are approximate.", "A shell's centre is the mean energy of the middle 80% of its filled states, over all its element's atoms, and its marks are the means around their 10% and 90% points. Its count includes its share of the bonds, so a formally empty shell has one too.", "What a shell has below the lowest energy that is counted, as in the 2s bands of N, O and F, is left out, so its count can be short.", "Energies are from the valence-band top, and states are counted down to −12 eV, or −17 for Tl 6s and Ba 5p. A shell may have gaps between its marks, so its centre is a mean and needn't be a level. Weight in a distant band can pull a mark far out, and the centre too.", "The U lowers the filled states of the shell that it acts on and raises the empty ones, so these figures depend on its size.", "The shares of the highest filled and the lowest empty state are means over any states that are degenerate with them. Those within 0.3 eV can differ, since a flatter band nearby can outweigh that state.", "The rest of the states lies in shells that aren't named, such as most elements' outer s, or in no orbital, as between the atoms. Most metals' empty p shells aren't projected on, so their neighbours' counts and shares take in part of that weight.", "The empty d shell of Ba is projected on for the shares, and not for the counts.", "The d shell of Ba is wide enough to take in part of the neighbours' states, so its weight in the filled states can be too high.", "These states are calculated without spin–orbit coupling, which would split Ba 5p and Tl 6p.", "The remaining notes are on the crystal's structure and ground state.", "The gap in r²SCAN+U may be too narrow, but a U on Mo or W can also open a gap in a crystal that is really a metal.", "r²SCAN+U can choose the wrong magnetic order, or give one to a crystal that really has none."], "caution": "The crystal's structure or ground state is in some doubt; see the notes after the results.", "structure": {"cell": {"a": 6.678, "c": 8.389}, "sites": [["Tl", "2b", 0, 0, 0], ["Ba", "2c", "1/3", "2/3", 0.25], ["Mo", "2d", "2/3", "1/3", 0.25], ["F", "12i", 0.0636, 0.4029, 0.625]], "relaxed_in": "r²SCAN+U (U = 2.7 eV on Mo)", "starting_structure": "a calculated one from the Alexandria database"}, "values": {"filled_shells": {"Tl 6s": {"electrons_per_atom": 1.9, "centre_eV": -3.27, "lower_mark_eV": -6.1, "upper_mark_eV": -1.7}, "Tl 6p": {"electrons_per_atom": 0.4, "centre_eV": -4.65, "lower_mark_eV": -6.4, "upper_mark_eV": -2.2}, "Ba 5p": {"electrons_per_atom": 5.9, "centre_eV": -11.84, "lower_mark_eV": -11.9, "upper_mark_eV": -11.1}, "Mo 4d": {"electrons_per_atom": 3.9, "centre_eV": -2.55, "lower_mark_eV": -5.7, "upper_mark_eV": -0.2}, "F 2p": {"electrons_per_atom": 5.7, "centre_eV": -4.3, "lower_mark_eV": -5.6, "upper_mark_eV": -3.1}}, "shares_within_0.3_eV_of_the_valence_band_top_percent": {"Mo 4d": 66, "F 2p": 29, "Tl 6s": 1, "Tl 6p": 1, "the rest": 2}, "shares_within_0.3_eV_of_the_conduction_band_bottom_percent": {"Tl 6p": 79, "F 2p": 7, "Ba 5d": 5, "Mo 4d": 3, "the rest": 5}, "shares_of_the_highest_filled_state_percent": {"Mo 4d": 59, "F 2p": 34, "Tl 6s": 6, "the rest": 1}, "shares_of_the_lowest_empty_state_percent": {"Tl 6p": 74, "Ba 5d": 9, "F 2p": 5, "Mo 4d": 4, "the rest": 7}, "other_spins_edge_below_the_valence_band_top_eV": 1.38, "other_spins_edge_above_the_conduction_band_bottom_eV": 0.1, "top_and_bottom_have_opposite_spins": true}, "ground_state": {"method": "r²SCAN+U", "program": "our DFT code", "energy_above_hull_meV_per_atom": 56, "magnetic_order": "ferromagnetic", "kind_of_order_is_decided_in_this_method": false}, "notes_on_the_results": {"notes": ["The highest energy at which Ba 5p holds most of the states is −11.78 eV, and the next band begins 1.45 eV above that.", "The remaining notes are on the crystal's structure and ground state.", "The magnetic order is undecided, since the lowest states are too close to rank with confidence.", "The gap depends on the order: in r²SCAN+U and on the same k-points, another state, with opposed spins and no net moment, has a gap that is 0.17 eV wider."]}, "run_times": {"this_property": ["Our DFT code, r²SCAN+U single point with density of states, 2 runs (18 atoms, 75 k-points, 700-point k-mesh for the density of states, spin-polarised): 20 to 56 s each on 16 vCPUs.", "Of these, the runs added for the analysis of the shells (methods run: r²SCAN+U) used 15 vCPU-minutes.", "Of these, the runs added for the analysis of the band edges (methods run: r²SCAN+U) used 5.3 vCPU-minutes.", "A calculation may also rest on runs that weren't added for it."]}}